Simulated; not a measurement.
{"formula": "Sr2B5O9(OH)·H2O", "space_group": "P1", "property": "point defect", "of": {"defect": "C on O's site", "site": ["O", "1a", 0.8507, 0.2111, 0.2076]}, "method": {"name": "r²SCAN supercell at one k-point, searched from several starting structures in PBEsol, corrected for its size, and set against HSE06's band edges", "program": "VASP 6.6.1, with our DFT code for the band edges and the permittivity, and pydefect 0.10.1 for the correction", "known_error": "Twenty-four acceptors' levels were 0.26 eV from measured ones on average, and mostly too deep; formation energies were 0.5 eV off for Schottky and Frenkel pairs, nearly all in halides, and a like calculation of neutral oxygen vacancies was 0.8 eV off."}, "notes": ["Only the nearest neighbours are listed, so longer bonds may be left out.", "The remaining notes are on the crystal's structure and ground state.", "The gap in r²SCAN is typically 20 to 30% too narrow, by our tests."], "caution": "Some of these results are doubtful; see the notes after them.", "values": {"stable_charges": null, "transition_levels": null, "formation_energy_with_fermi_level_at_valence_band_top_eV": null, "formation_energy_with_fermi_level_in_mid_gap_eV": null}, "structure": {"cell": {"a": 6.495, "b": 6.512, "c": 11.329, "alpha": 88.33, "beta": 86.12, "gamma": 61.37}, "sites": [["Sr", "1a", 0, 0, 0], ["Sr", "1a", 0.0033, 0.813, 0.4759], ["Sr", "1a", 0.4132, 0.9532, 0.6879], ["Sr", "1a", 0.4126, 0.4544, 0.1946], ["H", "1a", 0.925, 0.6468, 0.7259], ["H", "1a", 0.9633, 0.2597, 0.2273], ["H", "1a", 0.8685, 0.2076, 0.7617], ["H", "1a", 0.8976, 0.7481, 0.2353], ["H", "1a", 0.9232, 0.9395, 0.7349], ["H", "1a", 0.9198, 1.0316, 0.233], ["B", "1a", 0.3119, 0.3432, 0.9563], ["B", "1a", 0.353, 0.1617, 0.4163], ["B", "1a", 0.4028, 0.4138, 0.7477], ["B", "1a", 0.4158, 0.9181, 0.2393], ["B", "1a", 0.4949, 0.6029, 0.9089], ["B", "1a", 0.493, 0.4109, 0.5218], ["B", "1a", 0.5301, 0.9153, 0.0144], ["B", "1a", 0.5754, 0.7247, 0.4329], ["B", "1a", 0.8715, 0.5236, 0.9949], ["B", "1a", 0.9055, 0.3313, 0.4746], ["O", "1a", 0.0163, 0.7919, 0.2487], ["O", "1a", 0.0963, 0.3571, 0.0148], ["O", "1a", 0.1381, 0.1691, 0.4789], ["O", "1a", 0.3097, 0.3139, 0.8276], ["O", "1a", 0.3185, 0.5623, 0.9772], ["O", "1a", 0.3363, 0.1367, 0.2852], ["O", "1a", 0.3727, 0.372, 0.4266], ["O", "1a", 0.3987, 0.3584, 0.6333], ["O", "1a", 0.4004, 0.881, 0.1228], ["O", "1a", 0.4413, 0.8475, 0.9156], ["O", "1a", 0.441, 0.6571, 0.5192], ["O", "1a", 0.497, 0.5499, 0.7811], ["O", "1a", 0.5033, 0.7252, 0.3109], ["O", "1a", 0.5109, 0.1457, 0.0079], ["O", "1a", 0.5511, 0.9525, 0.4603], ["O", "1a", 0.7306, 0.4449, 0.9512], ["O", "1a", 0.7499, 0.2541, 0.5118], ["O", "1a", 0.7867, 0.7529, 0.0234], ["O", "1a", 0.8305, 0.5535, 0.4344], ["O", "1a", 0.8507, 0.2111, 0.2076], ["O", "1a", 0.8512, 0.7934, 0.6846], ["O", "1a", 0.9887, 0.0471, 0.7706]], "relaxed_in": "r²SCAN", "starting_structure": "a measured one from the Crystallography Open Database"}, "ground_state": {"method": "r²SCAN", "program": "our DFT code", "energy_above_hull_meV_per_atom": 0, "magnetic_order": "none"}, "notes_on_the_results": {"notes": ["Charges from +4 to −2 were calculated, in a supercell of 126 atoms whose images lie 11.2 Å apart. There, at one mean-value k-point, away from Γ, VASP relaxed 25 defect structures with PBEsol, and then, with r²SCAN, the best at each charge that the defect held. A relaxation stops, often at its first step in the second functional, once it is predicted to gain under 4 meV more in the first or 8 meV in the second, and that gain is counted. One that runs out of steps may have up to 50 meV left. The size correction (after Kumagai and Oba) uses a static permittivity of 6.6 to 8.7 by axis. Of two sites it is on the one that is lowest at a charge of −2, by 2.32 eV in PBEsol. Its other charges were started only there, and on another site its levels may differ. Of the 22 sites that O has, only three were calculated.", "The band edges are HSE06's, by our DFT code, 7.0 eV apart. Aligned by the mean electrostatic potential, HSE06's valence-band top lies 0.86 eV below r²SCAN's, and its conduction-band bottom 0.36 eV above r²SCAN's, whose gap is 5.73 eV with the supercell's settings. Unless it is said below, a deep level stays put while those edges move, so its depth changes by that edge's shift.", "The defect's levels aren't settled, since at a charge of +4 and +2 a run didn't finish or didn't settle.", "The study goes on without counting those runs of the defect, so none of the numbers below is settled. That leaves no calculated state at a charge of +4, though one there may be stable. It may lie far lower, so any formation energy below may be far too high, and any charge beyond those that were calculated is a guess. As the Fermi level rises through the gap, the defect's charge goes from +2 to +1, then 0, then −1, then −2. (+2/+1) lies 1.88 eV above the valence-band top and 5.07 eV below the conduction-band bottom. (+1/0) lies 2.91 eV above the valence-band top and 4.04 eV below the conduction-band bottom. (0/−1) lies 4.89 eV above the valence-band top and 2.06 eV below the conduction-band bottom. (−1/−2) lies 5.07 eV above the valence-band top and 1.88 eV below the conduction-band bottom.", "At a charge of −2, it has 2 H at 1.10 Å and 1 B at 1.66 Å, where O had 2 H at 0.97 to 1.07 Å, and lies 0.8 Å off the site, and 2 H atoms have moved 0.7 to 0.9 Å off their sites. At a charge of −1, with one unpaired electron and 77% of the atoms' spin on one C, it has 2 H at 1.09 Å and 1 B at 1.64 Å, where O had 2 H at 0.97 to 1.07 Å, and lies 1.1 Å off the site, and one H atom has moved 0.8 Å off its site. At a charge of 0, it has 2 H at 1.10 Å, where O had 2 H at 0.97 to 1.07 Å, and lies 0.9 Å off the site, and one H atom has moved 2.2 Å off its site. At a charge of +1, with one unpaired electron and 68% of the atoms' spin on one C, it has 2 H at 1.08 Å, where O had 2 H at 0.97 to 1.07 Å, and lies 1.2 Å off the site, and one H atom has moved 2.6 Å off its site. At a charge of +2, it has 2 H at 1.10 Å and 1 O at 1.23 Å, where O had 2 H at 0.97 to 1.07 Å, and lies 1.1 Å off the site, and one H atom has moved 2.3 Å off its site.", "Formation energy, not settled: 4.90 eV with the Fermi level in mid-gap (0.11 eV at the valence-band top and 0.96 eV at the conduction-band bottom), under the conditions of growth that favour the defect most, with chemical potentials, counted from the elements at 0 K, of −1.34 eV for C and −1.84 eV for O, in equilibrium with H₂ gas at 1000 K and 1 bar, solid Sr₂B₅O₉(OH) from the Materials Project, solid SrB₄O₇ from the Materials Project and solid SrCO₃ from the Materials Project.", "At a charge of +1 the defect can capture an electron from the conduction-band bottom, which frees 4.04 eV. Its luminescence isn't settled, since its levels aren't, so these numbers are only for information. The atoms then move, by 5.1 amu^½ Å in mass-weighted distance, and give 1.89 eV to phonons, so the emission peaks at 2.15 eV. Of that relaxation, 0.45 eV is the correction for the cell's size, mostly for the ions' polarisation beyond it. The motion and its forces are only those within the cell. By the forces that set off that motion, the phonons' mean energy is 99 meV, and so the Huang–Rhys factor is 19. That makes the band 1.02 eV wide at half its height in the cold, and 1.04 eV at 300 K. The two states' parabolas cross 0.61 eV up, which is the classical barrier to capture without light. Any error in HSE06's gap passes into these energies.", "At a charge of +4 and +2 at least one starting structure didn't settle, or rearranged the whole cell, and is left out. It didn't settle on every site, so a lower one may have been missed.", "Another form of this crystal is 4 meV per atom lower, so this one may be unstable to a distortion that this supercell can't hold."]}, "run_times": {"this_property": ["Our DFT code, r²SCAN single point (42 atoms, 24 k-points): 6 s on 16 vCPUs (AMD EPYC).", "Our DFT code, HSE06 single point with band energies (42 atoms, 18 k-points, bands at 2 k-points): 2.1 min on 16 vCPUs (AMD EPYC).", "Our DFT code, r²SCAN single point with band energies (42 atoms, 60 k-points, bands at 4 k-points): 10 s on 16 vCPUs (AMD EPYC).", "Our DFT code, r²SCAN DFPT Γ-point phonons, permittivity and Born charges with their ground state (42 atoms, 24 k-points, further k-points of its own for the field's response): 2.0 min on 16 vCPUs (AMD EPYC).", "pydefect, finite-size charge corrections, 22 runs: 2 to 3 s each on 4 vCPUs, summing to 51 s.", "Its runs, timed or not, include those on the perfect crystal, and any on an element, but not those behind its hull of competing phases."]}}